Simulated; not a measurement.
{"formula": "K4YNp3O12", "space_group": "C2/m", "property": "electric field gradients and quadrupole couplings", "method": {"name": "r²SCAN+U (U = 1 eV on Np)", "program": "dft", "known_error": "In our tests on 74 crystals, none a known magnet or with a U, 83 quadrupole couplings lay typically 10% from the measured ones, but small ones can be far off, and in four salts with nearly degenerate d orbitals Fe's Mössbauer splittings were mostly 1.6 to 3 times too large."}, "notes": ["The gradients are for atoms at rest. Vzz is the tensor's principal value of largest size. A coupling is the size of eQVzz/h, for the isotope's tabulated quadrupole moment Q (Stone, IAEA, INDC(NDS)-0833, 2021). A site's number counts its element's sites in the structure's order.", "Spin–orbit coupling is left out, which can move the gradients at and beside Np. In our tests it moved some heavy elements' by next to nothing, and Bi's in Bi₂Se₃ by over half.", "The gradients are those of the magnetic state, whose order, uneven filling of the orbitals or slight distortion can give a site a gradient or an asymmetry that the structure's symmetry forbids. Where it makes a site's atoms differ, the largest is given. An NQR line leaves out the hyperfine field of that order, which would split it.", "The remaining notes are on the crystal's structure and ground state.", "The ground state's moments on neptunium are the spins alone, without the orbital moments that spin–orbit coupling brings. The real moments on neptunium, and their order, may be quite different, or they may vanish.", "With spin–orbit coupling a gap in r²SCAN+U is usually too narrow, so it needn't be nearer the real one than the gap without.", "r²SCAN+U can choose the wrong magnetic order, or give one to a crystal that really has none.", "With a U, an order of the f orbitals can distort a crystal far more than it really does."], "caution": "Some of these results are doubtful; see the notes after them.", "structure": {"cell": {"a": 12.047, "b": 8.551, "c": 8.523, "beta": 134.83}, "sites": [["K", "4e", 0.25, 0.25, 0], ["K", "4f", 0.25, 0.25, 0.5], ["Y", "2a", 0, 0, 0], ["Np", "2b", 0, 0.5, 0], ["Np", "2c", 0, 0, 0.5], ["Np", "2d", 0, 0.5, 0.5], ["O", "4g", 0, 0.2647, 0], ["O", "4h", 0, 0.2611, 0.5], ["O", "4i", 0.0001, 0, 0.7331], ["O", "4i", 0.2586, 0, 0.7623], ["O", "4i", 0.2645, 0, 0.2633], ["O", "4i", 0.4975, 0, 0.7488]], "relaxed_in": "r²SCAN+U (U = 1 eV on Np)", "starting_structure": "a calculated one from the Alexandria database"}, "values": {"sites": {"K1": {"Vzz_1e21_V_per_m2": 0.43, "asymmetry": 0.63, "Vzz_axis": "at 74° to its shortest bond (to O)", "isotope": "39K", "quadrupole_coupling_size_MHz": 0.629, "highest_NQR_line_MHz": 0.335}, "K2": {"Vzz_1e21_V_per_m2": -0.5, "asymmetry": 0.87, "Vzz_axis": "towards a neighbouring O", "isotope": "39K", "quadrupole_coupling_size_MHz": 0.727, "highest_NQR_line_MHz": 0.407}, "Y": {"Vzz_1e21_V_per_m2": 1.2, "asymmetry": 0.35}, "Np1": {"Vzz_1e21_V_per_m2": null}, "Np2": {"Vzz_1e21_V_per_m2": null}, "Np3": {"Vzz_1e21_V_per_m2": null}, "O1": {"Vzz_1e21_V_per_m2": 2.91, "asymmetry": 0.23, "isotope": "17O", "quadrupole_coupling_size_MHz": 1.8, "highest_NQR_line_MHz": 0.534}, "O2": {"Vzz_1e21_V_per_m2": 3.29, "asymmetry": 0.22, "isotope": "17O", "quadrupole_coupling_size_MHz": 2.03, "highest_NQR_line_MHz": 0.605}, "O3": {"Vzz_1e21_V_per_m2": 2.05, "asymmetry": 0.15, "isotope": "17O", "quadrupole_coupling_size_MHz": 1.27, "highest_NQR_line_MHz": 0.38}, "O4": {"Vzz_1e21_V_per_m2": 3.38, "asymmetry": 0.07, "isotope": "17O", "quadrupole_coupling_size_MHz": 2.09, "highest_NQR_line_MHz": 0.628}, "O5": {"Vzz_1e21_V_per_m2": 2.86, "asymmetry": 0.37, "isotope": "17O", "quadrupole_coupling_size_MHz": 1.77, "highest_NQR_line_MHz": 0.517}, "O6": {"Vzz_1e21_V_per_m2": 3.96, "asymmetry": 0.04, "isotope": "17O", "quadrupole_coupling_size_MHz": 2.45, "highest_NQR_line_MHz": 0.735}}}, "ground_state": {"method": "r²SCAN+U", "program": "dft", "energy_above_hull_meV_per_atom": 3, "magnetic_order": "ferrimagnetic", "kind_of_order_is_decided_in_this_method": false}, "notes_on_the_results": {"notes": ["In 10²¹ V/m², Vzz comes out as +7.96 (asymmetry 0.52) at Np1, +7.62 (asymmetry 0.48) at Np2 and +6.95 (asymmetry 0.64) at Np3. That isn't given as a value, since the f shell may be partly filled, and this calculation can't be relied on for which of its orbitals are filled.", "Where the asymmetry is near 1, Vzz's sign and axis say little.", "The remaining notes are on the crystal's structure and ground state.", "The crystal's structure is within 0.1 Å of space group I4/mmm.", "The crystal's relaxation began in space group Im-3m with 20 atoms in the primitive cell, and didn't keep that symmetry.", "The magnetic order is undecided, since the lowest states are too close to rank with confidence.", "The electrons with a U may settle in several states, and this is the lowest that a search found in this cell."]}, "run_times": {"this_property": ["r²SCAN+U single point with electric field gradients (20 atoms, 144 k-points, spin-polarised): 67 s on 16 vCPUs (Intel Xeon)."]}}